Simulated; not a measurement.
{"material": "amorphous Ge₂₆Se₄₀S₃₄", "family": "selector and phase-change alloys", "design": {"base": "Ge", "second": "S", "second_percent": 34, "third": "Se", "third_percent": 40, "fourth": null, "fourth_percent": 0}, "nominal_atomic_percent": {"Ge": 26.0, "S": 34.0, "Se": 40.0}, "method": "One cell of this glass, which learned potentials quenched from the melt and DFT then relaxed. One cell's values scatter about the glass's. The melts were cooled under a load, which was chosen to bring six trial glasses near their measured densities. So fast a quench leaves more disorder than a real glass has, and the composition may really crystallise or unmix. VASP then calculated the cells in r²SCAN+rVV10 at one k-point, without spin. A cell counts as relaxed if no force is over 0.15 eV/Å. A learned potential proposes how the ions follow a strain or a field, and directions in which it slides are pinned. That can leave one cell's modulus a fifth too high. The moduli are Voigt's averages, an upper bound. Neighbours are counted within 0.4 Å of the sum of their covalent radii but not across four-membered rings, and their means are over the atoms. The mean bond length averages each kind of bond's median. The formation energy is from the elements' crystals and molecules, whose runs had their own cutoff and k-meshes, with no correction. The electrons' responses are plain r²SCAN's. The spectrum is of independent electrons on a finer mesh, with the empty bands raised by HSE06's shift. Tauc's line is fitted where α is 100,000 to 400,000 per cm. The index is at 1550 nm, from that spectrum alone. The index leaves out the defects' absorption, below the Tauc gap or under 0.25 eV in r²SCAN. A nearly gapless cell's index can be a fifth from the others'.", "check_against_measurements": {"summary": "Against measurements on chalcogenide films and glasses, this method's mean error, and its root-mean-square error in a change, were: density 3% low and 4% (32 cases, and 1 with no value); Young's modulus 14% low and 20% (32 cases); index 7% high and 11% (18 cases); dielectric constant κ 4% high and 24% (8 cases, and 2 with no value); Tauc gap 22% low and 29% (27 cases). Over amorphous materials of all sorts, they were 1% high and 2% for 50 bond lengths, and 1% high and 13% for 53 coordination numbers. Between like materials the Tauc gap did no better than predicting no change. There were too few cases to judge dielectric constant κ. No formation energy or thermal conductivity was compared.", "properties": {"density": {"bar": "met", "least_change_taken_as_resolved": "10%"}, "Young's modulus": {"bar": "missed, with an error in a change of 20%, against a bar of 13% and 44% for predicting no change", "least_change_taken_as_resolved": "22%"}, "refractive index": {"bar": "missed, with an error in a change of 11%, against a bar of 3.5% and 22% for predicting no change", "least_change_taken_as_resolved": "13%"}, "mean bond length": {"bar": "missed, with an error in a change of 2.7% among films, against a bar of 2% and 22% for predicting no change", "least_change_taken_as_resolved": "4%"}, "mean coordination number": {"bar": "missed, with an error in a change of 13% (15% among films), against a bar of 10% and 69% for predicting no change", "least_change_taken_as_resolved": "17%"}}, "failed": {"Tauc gap, between like materials": "an error in a change of 29%, against a bar of 9% and 24% for predicting no change"}}, "atoms_in_the_cell": {"Ge": 26, "S": 34, "Se": 40}, "density_g_per_cm3": 3.348, "youngs_modulus_gpa": 11.723, "mean_coordination": 2.52, "mean_bond_length_angstrom": 2.297, "formation_energy_ev_per_atom": -0.189, "bulk_modulus_gpa": 9.692, "shear_modulus_gpa": 4.514, "failures": [], "structure_from_the_learned_potential": {"cubic_cell_side_angstrom": 14.442, "positions_angstrom": {"Ge": [[11.298, 11.684, 6.712], [13.048, 10.128, 12.95], [7.119, 0.552, 13.263], [9.06, 5.863, 1.476], [1.038, 10.924, 0.867], [9.181, 9.46, 1.382], [3.579, 5.381, 5.315], [8.352, 2.485, 1.551], [7.149, 11.793, 14.131], [2.727, 5.414, 12.877], [2.173, 1.476, 9.91], [1.484, 7.799, 6.31], [8.494, 10.89, 4.517], [1.172, 7.911, 13.601], [0.031, 1.528, 2.63], [6.243, 4.75, 3.41], [9.239, 2.132, 7.542], [11.661, 3.714, 1.843], [4.392, 11.128, 0.745], [9.625, 1.661, 11.051], [8.72, 13.899, 5.623], [8.85, 4.805, 9.586], [3.432, 13.914, 7.523], [14.023, 9.708, 7.269], [11.259, 9.906, 9.676], [13.295, 1.629, 14.065]], "S": [[7.716, 9.426, 3.069], [14.323, 8.903, 5.2], [5.055, 0.982, 7.804], [11.159, 3.192, 7.062], [10.116, 2.509, 2.929], [8.148, 1.576, 5.659], [2.644, 11.479, 13.869], [5.664, 4.702, 5.571], [0.301, 9.102, 11.942], [5.77, 12.876, 1.103], [7.629, 3.41, 8.38], [9.993, 11.281, 8.474], [8.519, 0.501, 0.567], [5.952, 6.505, 9.892], [0.461, 0.548, 4.591], [0.814, 8.731, 1.183], [7.433, 13.013, 12.286], [9.234, 11.427, 0.345], [11.879, 3.33, 14.101], [3.56, 7.606, 5.602], [10.68, 0.219, 12.419], [13.473, 11.839, 7.234], [4.406, 4.27, 13.845], [6.727, 9.969, 10.079], [8.264, 9.667, 11.533], [1.595, 9.189, 8.064], [7.456, 5.771, 11.068], [12.971, 0.385, 1.459], [4.489, 2.657, 12.537], [8.382, 12.949, 3.663], [2.923, 4.931, 3.22], [11.234, 5.895, 1.959], [8.186, 5.791, 3.525], [7.531, 2.075, 11.715]], "Se": [[12.819, 0.553, 12.006], [6.771, 8.251, 8.764], [9.793, 8.346, 10.753], [9.861, 6.387, 8.118], [8.334, 7.643, 0.123], [1.33, 0.48, 7.937], [13.533, 11.897, 0.011], [8.379, 4.208, 14.391], [0.405, 5.699, 6.422], [10.696, 10.093, 5.031], [6.816, 10.811, 6.199], [4.587, 6.084, 2.319], [5.863, 9.844, 13.855], [2.182, 14.201, 11.575], [0.59, 5.627, 13.866], [3.436, 7.669, 12.938], [11.076, 13.907, 5.982], [9.784, 0.396, 9.042], [1.76, 11.703, 2.981], [6.285, 2.486, 2.701], [1.133, 2.246, 13.855], [11.828, 8.373, 14.019], [11.52, 9.22, 1.753], [7.342, 12.828, 7.283], [12.504, 8.336, 8.424], [2.254, 4.345, 6.963], [13.659, 3.704, 3.098], [3.669, 10.327, 2.866], [2.08, 1.446, 1.46], [3.69, 11.968, 8.877], [3.622, 13.36, 5.211], [2.661, 0.948, 4.573], [2.496, 4.936, 10.533], [10.603, 3.812, 10.854], [10.252, 5.005, 6.236], [4.27, 2.476, 9.257], [4.812, 0.877, 13.797], [0.779, 3.333, 10.497], [12.144, 11.45, 11.218], [4.159, 13.19, 10.83]]}}, "structure_relaxed_by_dft": {"cubic_cell_side_angstrom": 14.492, "positions_angstrom": {"Ge": [[11.312, 11.734, 6.759], [13.09, 10.177, 12.992], [7.113, 0.572, 13.324], [9.101, 5.883, 1.461], [1.038, 10.976, 0.861], [9.232, 9.485, 1.375], [3.583, 5.398, 5.291], [8.398, 2.493, 1.557], [7.176, 11.841, 14.193], [2.707, 5.404, 12.925], [2.22, 1.46, 9.89], [1.496, 7.823, 6.322], [8.558, 10.912, 4.527], [1.17, 7.934, 13.648], [0.105, 1.584, 2.655], [6.29, 4.753, 3.42], [9.239, 2.111, 7.608], [11.709, 3.718, 1.837], [4.397, 11.217, 0.755], [9.63, 1.703, 11.132], [8.7, 13.909, 5.667], [8.805, 4.824, 9.624], [3.531, 13.926, 7.517], [14.062, 9.737, 7.299], [11.273, 9.938, 9.721], [13.385, 1.62, 14.122]], "S": [[7.786, 9.43, 3.082], [14.34, 8.904, 5.229], [5.169, 0.897, 7.961], [11.12, 3.216, 7.056], [10.163, 2.518, 2.941], [8.119, 1.542, 5.734], [2.651, 11.558, 13.91], [5.675, 4.686, 5.578], [0.314, 9.165, 11.994], [5.811, 12.946, 1.12], [7.611, 3.398, 8.432], [10.0, 11.316, 8.516], [8.543, 0.511, 0.565], [5.895, 6.51, 9.953], [0.596, 0.762, 4.683], [0.845, 8.776, 1.184], [7.464, 13.078, 12.35], [9.273, 11.442, 0.321], [11.954, 3.321, 14.155], [3.578, 7.63, 5.608], [10.724, 0.291, 12.509], [13.491, 11.877, 7.269], [4.434, 4.281, 13.84], [6.74, 10.02, 10.149], [8.274, 9.698, 11.592], [1.61, 9.243, 8.065], [7.407, 5.775, 11.122], [13.102, 0.393, 1.483], [4.474, 2.634, 12.58], [8.402, 12.973, 3.681], [2.985, 4.984, 3.162], [11.288, 5.909, 1.927], [8.248, 5.79, 3.528], [7.511, 2.1, 11.772]], "Se": [[12.867, 0.548, 12.06], [6.702, 8.288, 8.857], [9.804, 8.384, 10.804], [9.795, 6.408, 8.152], [8.365, 7.673, 0.116], [1.408, 0.414, 7.922], [13.58, 11.958, 14.474], [8.424, 4.212, 14.436], [0.413, 5.724, 6.384], [10.775, 10.163, 5.035], [6.95, 10.717, 6.252], [4.676, 6.12, 2.311], [5.87, 9.896, 13.942], [2.215, 14.236, 11.547], [0.551, 5.651, 13.91], [3.435, 7.658, 12.969], [11.055, 13.961, 6.048], [9.797, 0.406, 9.147], [1.754, 11.808, 2.961], [6.335, 2.485, 2.713], [1.176, 2.258, 13.9], [11.922, 8.395, 14.078], [11.577, 9.243, 1.746], [7.287, 12.832, 7.269], [12.519, 8.376, 8.457], [2.247, 4.329, 6.918], [13.69, 3.727, 3.121], [3.646, 10.404, 2.866], [2.141, 1.532, 1.469], [3.762, 11.983, 8.899], [3.673, 13.414, 5.176], [2.806, 1.017, 4.595], [2.456, 4.93, 10.58], [10.594, 3.862, 10.878], [10.108, 4.985, 6.267], [4.267, 2.499, 9.226], [4.815, 0.873, 13.88], [0.779, 3.281, 10.511], [12.168, 11.491, 11.247], [4.214, 13.227, 10.844]]}}, "run_times": ["melt and quench on a learned NEP in LAMMPS, and an anneal on PET-MAD-S 1.6, 6 runs (100 atoms): 1,068 to 1,799 s each on 4 vCPUs (AMD EPYC).", "r²SCAN+rVV10 relaxation in VASP, 6 runs (100 atoms): 329 to 5,560 s each on 16 vCPUs (AMD EPYC, Intel Xeon).", "r²SCAN response to a field in VASP, 3 runs (100 atoms): 1,118 to 7,448 s each on 16 vCPUs (AMD EPYC, Intel Xeon).", "r²SCAN+rVV10 force constants in VASP, 3 runs (100 atoms): 742 to 913 s each on 16 vCPUs (AMD EPYC).", "r²SCAN+rVV10 elastic constants in VASP, 6 runs (100 atoms): 621 to 3,725 s each on 16 vCPUs (AMD EPYC, Intel Xeon).", "HSE06 levels in VASP, 4 runs (100 atoms): 135 to 2,240 s each on 16 vCPUs (AMD EPYC, Intel Xeon).", "r²SCAN optical spectrum in VASP, 4 runs (100 atoms): 505 to 996 s each on 16 vCPUs (Intel Xeon).", "r²SCAN response to a field in VASP, with no result: 152 s on 16 vCPUs (AMD EPYC)."]}